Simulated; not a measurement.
{"formula": "Al4Sb3As", "space_group": "P-43m", "property": "point defect", "of": {"defect": "As vacancy"}, "method": {"name": "r²SCAN+rVV10 supercell at one k-point, searched from several starting structures in PBEsol, corrected for its size, and set against HSE06's band edges, with the energies of the states that are stable or nearly so from a larger supercell of 96 atoms", "program": "VASP 6.6.1, with our DFT code for the band edges and the permittivity, and pydefect 0.10.1 for the correction", "known_error": "Seven anion vacancies' levels were 0.6 eV from measured ones on average; formation energies were 0.5 eV off for Schottky and Frenkel pairs, nearly all in halides, and a like calculation of neutral oxygen vacancies was 0.8 eV off; those tests had no larger supercell."}, "notes": ["Charges from +3 to −3 were calculated, in a supercell of 48 atoms whose images lie 10.5 Å apart. There, at one mean-value k-point, away from Γ, VASP relaxed 19 defect structures with PBEsol, and then, with r²SCAN+rVV10, the best at each charge that the defect held. A relaxation stops, often at its first step in the second functional, once it is predicted to gain under 4 meV more in the first or 8 meV in the second, and that gain is counted. One that runs out of steps may have up to 50 meV left. The size correction (after Kumagai and Oba) uses a static permittivity of 11.3.", "The remaining notes are on the crystal's structure and ground state.", "Without spin–orbit coupling, a narrow gap in r²SCAN+rVV10 of a compound of Sb, Te, Hg or Tl can be too wide as well as too narrow.", "With spin–orbit coupling a gap in r²SCAN+rVV10 is usually too narrow, so it needn't be nearer the real one than the gap without."], "caution": "Some of these results are doubtful; see the notes after them.", "values": {"host_band_gap_eV": 1.42, "stable_charges": [3, 1, -1], "further_charges_may_be_stable": true, "transition_levels": [{"charges": "+3/+1", "above_valence_band_eV": 0.01, "below_conduction_band_eV": 1.41}, {"charges": "+1/-1", "above_valence_band_eV": 0.69, "below_conduction_band_eV": 0.73}], "formation_energy_with_fermi_level_at_valence_band_top_eV": {"+3": 2.53, "+2": 2.71, "+1": 2.55, "0": 3.3, "-1": 3.93, "-2": 5.44, "-3": 7.02}, "formation_energy_with_fermi_level_in_mid_gap_eV": 3.22, "growth_for_these_energies": {"favours_the_defect": "most", "chemical_potentials_from_elements_at_0_K_eV": {"As": -1.22}, "in_equilibrium_with": ["the phases into which the crystal would decompose, in its place", "elemental Al", "solid AlSb from the Materials Project"]}, "opposite_growth": {"chemical_potentials_from_elements_at_0_K_eV": {"As": -0.74}, "in_equilibrium_with": ["the phases into which the crystal would decompose, in its place", "elemental Sb", "solid AlAs from the Materials Project"], "adds_to_formation_energy_eV": 0.48}, "capture_of_a_carrier": {"charge_before": 0, "captures": "hole", "zero_phonon_line_eV": 0.76, "relaxation_energy_eV": 0.38, "mean_phonon_energy_meV": 17, "huang_rhys_factor": 21.8, "classical_barrier_to_nonradiative_capture_eV": 0.09, "emission_peak_if_radiative_eV": 0.37, "emission_width_at_300_K_eV": 0.34}}, "structure": {"cell": {"a": 6.035}, "sites": [["Al", "4e", 0.2402, 0.2402, 0.2402], ["Sb", "3c", 0, 0.5, 0.5], ["As", "1a", 0, 0, 0]], "relaxed_in": "r²SCAN+rVV10", "starting_structure": "an ordered model of a disordered alloy, made by putting other elements into a structure from the Materials Project or the Crystallography Open Database and relaxing it with the learned potential PET-OMat"}, "ground_state": {"method": "r²SCAN+rVV10", "program": "our DFT code", "energy_above_hull_meV_per_atom": 25, "magnetic_order": "none"}, "notes_on_the_results": {"notes": ["Aligned by the mean electrostatic potential, HSE06's valence-band top lies 0.21 eV below r²SCAN+rVV10's, and its conduction-band bottom 0.08 eV above r²SCAN+rVV10's, whose gap is 1.13 eV with the supercell's settings. These values leave out spin–orbit coupling, which narrows the ground state's gap by 0.18 eV. Unless it is said below, a deep level stays put while those edges move, so its depth changes by that edge's shift.", "With r²SCAN+rVV10, VASP also relaxed the states that are stable or nearly so in a larger supercell, of 96 atoms whose images lie 14.8 Å apart, and corrected them likewise. That changed their energies by −0.11 eV at +3, −0.09 eV at +2, −0.08 eV at +1, −0.09 eV at 0, −0.01 eV at −1, −0.04 eV at −2 and −0.02 eV at −3. The results include those changes, while the structures, the relaxation that follows a capture and any other state's energy are the first cell's. Counting from the valence-band top, the first cell alone gave (+1/−1) at 0.65 eV.", "The level (+3/+1) takes more than one electron at once (negative U), and there the charge +2 lies 0.17 eV higher. The level (+1/−1) takes more than one electron at once, but there the charge 0 lies 0.06 eV higher, so near that a negative U isn't shown.", "At a charge of +3, its 4 nearest Al (at first 2.51 Å away) move about 0.8 Å outwards. At a charge of +1, its 4 nearest Al (at first 2.51 Å away) move by up to 0.7 Å outwards and 0.4 Å inwards. At a charge of −1, its 4 nearest Al (at first 2.51 Å away) move about 0.35 Å inwards.", "At a charge of −3 it or the atoms near it can rearrange, but the best such structure that was found misses being stable by 0.25 eV where it comes nearest: its 4 nearest Al (at first 2.51 Å away) move about 0.6 Å inwards.", "These energies put the crystal 25 meV per atom above its competing phases of other formulas, which is within the functional's error, so it is taken as level with them, which narrows the chemical potentials' range or fixes them.", "At a charge of 0 the defect can capture a hole from the valence-band top, which frees 0.76 eV. The atoms then move, by 5.6 amu^½ Å in mass-weighted distance, and give 0.38 eV to phonons, so the emission peaks at 0.37 eV. Of that relaxation, 0.02 eV is the correction for the cell's size, mostly for the ions' polarisation beyond it. The motion and its forces are only those within the cell. By the forces that set off that motion, the phonons' mean energy is 17 meV, and so the Huang–Rhys factor is 22. That makes the band 0.19 eV wide at half its height in the cold, and 0.34 eV at 300 K. The two states' parabolas cross 0.09 eV up, which is the classical barrier to capture without light. Any error in HSE06's gap passes into these energies. This capture is at the level (+1/0), 0.76 eV above the valence-band top and 0.66 eV below the conduction-band bottom. That isn't among the levels above, since the state at a charge of 0 misses being stable by 0.06 eV where it comes nearest. In that state, with one unpaired electron and 33% of the atoms' spin on one Al, its 4 nearest Al (at first 2.51 Å away) move by up to 0.4 Å outwards and 0.5 Å inwards. Stiff modes rule the phonons' mean energy, so the Huang–Rhys factor is a lower bound. In our tests in GaN, this method's emission peaks were 0.15 to 0.9 eV too low.", "That near the valence-band top, and at so high a charge, (+3/+1) may not lie in the gap at all, given the error of the correction for the cell's size.", "The size correction reaches 1.6 eV in the first supercell, so the energy at a charge of −3 is less sure. The level (+3/+1) lies inside r²SCAN's own valence band, and would leave the gap if it moved with that edge to HSE06's."]}, "run_times": {"this_property": ["Our DFT code, r²SCAN single point, 2 runs (8 atoms): 6 s (54 k-points) and 7 s (256 k-points) on 4 vCPUs (AMD EPYC).", "Our DFT code, r²SCAN single point with band energies, 3 runs (8 atoms): from 5 s (54 k-points, bands at 4 k-points) to 6 s (5×5×5 k-mesh, bands at 4 k-points) on 4 vCPUs (AMD EPYC), summing to 17 s.", "Our DFT code, HSE06 single point with band energies (8 atoms, 5×5×5 k-mesh, bands at 1 k-point): 32 s on 16 vCPUs (AMD EPYC).", "Our DFT code, r²SCAN DFPT Γ-point phonons, permittivity and Born charges with their ground state (8 atoms, 5×5×5 k-mesh, 5×5×5 k-mesh for the density and further k-points of its own for the field's response): 25 s on 16 vCPUs (AMD EPYC).", "pydefect, finite-size charge corrections, 30 runs: 2 to 3 s each on 4 vCPUs (Intel Xeon), summing to 61 s.", "Its runs, timed or not, include those on the perfect crystal, and any on an element, but not those behind its hull of competing phases."]}}